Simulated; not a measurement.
{"formula": "BaNd2NiO5", "space_group": "Immm", "property": "surface energy and band edges", "of": {"face": "(1 0 0)", "termination": "BaNd2NiO5, with BaNd2NiO5 at 1.92 Å beneath it as cut"}, "method": {"name": "r²SCAN+U (U = 2.4 eV on Ni) on a slab", "program": "our DFT code", "known_error": "Magnets with a gap are untested, and on ten faces of other crystals ionisation energies were on average 0.8 eV too low in r²SCAN and 0.4 eV off in HSE06, and up to 1.7 and 1.1 too low. No slab in those tests had a U."}, "notes": ["The slab was started in the crystal's magnetic order, and no other was tried at the face.", "The band edges are the crystal's own, and leave out the face's states in the gap.", "The moments are sizes, for each element's outermost atoms, however deep those lie. Each is within a sphere whose radius is about 0.4 of its atom's shortest bond, so a change in that bond at the face changes the value by that alone.", "The cut breaks 11.5 Ba–O (2.98 Å), 11.5 Nd–O (2.49 Å) and 2.9 Ni–O (1.92 Å) bonds per nm², for the two new faces together.", "With a U, the d or f electrons at a face may have several states, and no other was sought.", "The band edges leave out the 4f levels of Nd, which may really lie in the gap and set the ionisation energy or the affinity.", "The slab is bare and stoichiometric. A learned potential (PET-OMat) chose its cut and starting positions, from which r²SCAN+U relaxed it, with its middle held. A reconstruction may have been missed.", "The remaining notes are on the crystal's structure and ground state.", "Nd is calculated as trivalent, with its 4f electrons held in the core, so their moment and levels are left out. Its PAW file is pslibrary's, regenerated with an added f projector that was set by agreement with VASP.", "In our tests on oxides of divalent Mn or Ni, the gap in r²SCAN with a U was mostly too narrow, by up to 1.8 eV.", "r²SCAN+U can choose the wrong magnetic order, or give one to a crystal that really has none."], "caution": "Some of these results are doubtful; see the notes after them.", "structure": {"cell": {"a": 3.837, "b": 5.942, "c": 11.739}, "sites": [["Ba", "2a", 0, 0, 0], ["Nd", "4j", 0.5, 0, 0.2975], ["Ni", "2c", 0.5, 0.5, 0], ["O", "2d", 0.5, 0, 0.5], ["O", "8l", 0, 0.2415, 0.3558]], "relaxed_in": "r²SCAN+U (U = 2.4 eV on Ni)", "starting_structure": "a measured one from the Crystallography Open Database", "slab": {"atoms": 162, "thickness_A": 17.3, "surface_cell": {"a": 11.74, "b": 11.88, "gamma": 90.0}}}, "values": {"surface_energy_J_per_m2": 1.29, "ionisation_energy_eV": 3.94, "electron_affinity_eV": 1.34, "gap_at_face_eV": 2.49, "empty_surface_states_below_conduction_bottom_eV": 0.12, "tensile_surface_stress_averaged_over_directions_N_per_m": 1.4, "outer_atoms_move_out_from_slab_middle_A": {"O": {"least": -0.19, "greatest": 0.3}, "Nd": -0.06, "Ni": -0.04, "Ba": -0.42}, "moment_within_spheres_of_topmost_atoms_μB": {"Ni": 1.61}, "their_moment_within_spheres_in_the_crystal_μB": {"Ni": 1.62}}, "ground_state": {"method": "r²SCAN+U", "program": "our DFT code", "energy_above_hull_meV_per_atom": 0, "magnetic_order_without_4f_moments": "antiferromagnetic"}, "notes_on_the_results": {"notes": ["The lowest of the face's empty states lies only 1.46 eV under the vacuum level, and so may reach well outside the face.", "A calculation of the band edges in HSE06 failed.", "The surface stress isn't converged with thickness: a thinner slab gives 1.8 N/m."]}, "run_times": {"this_property": ["The learned potential PET-OMat, first guess at the structure, which DFT may not use (18 atoms): 14 s on 4 vCPUs (AMD EPYC).", "The learned potential PET-OMat, screening and relaxations of candidate slabs, 5 runs: from 9 s (at most 96 atoms) to 5.8 min (at most 96 atoms, 12 faces) on 16 vCPUs, summing to 12 min.", "Our DFT code, r²SCAN+U relaxation in a fixed cell, 6 runs (spin-polarised, cell with vacuum): from 95 s (36 atoms, 9 k-points, 7 steps) to 3.7 min (108 atoms, 6 k-points, 5 steps) on 16 vCPUs, summing to 16 min.", "Our DFT code, r²SCAN+U single point, 9 runs (spin-polarised, cell with vacuum): from 15 s (36 atoms, 4 k-points) to 3.2 min (108 atoms, 6 k-points) on 16 vCPUs, summing to 14 min.", "Our DFT code, r²SCAN+U single point, 3 runs (18 atoms, spin-polarised): from 41 s (45 k-points) to 48 s (52 k-points) on 4 vCPUs (Intel Xeon), summing to 2.3 min.", "Our DFT code, r²SCAN+U single point with band energies, 3 runs (spin-polarised, cell with vacuum): from 5.0 min (54 atoms, 9 k-points, bands at 20 k-points) to 10 min (108 atoms, 6 k-points, bands at 14 k-points) on 16 vCPUs (Intel Xeon), summing to 25 min.", "Our DFT code, r²SCAN+U single point with band energies (18 atoms, 3×3×3 k-mesh, bands at 1 k-point, spin-polarised): 22 s on 4 vCPUs (Intel Xeon).", "Our DFT code, HSE06 single point with band energies (18 atoms, 3×3×3 k-mesh, bands at 5 k-points, spin-polarised): 5.2 min on 16 vCPUs (Intel Xeon).", "Our DFT code, HSE06 single point (72 atoms, 4 k-points, spin-polarised, cell with vacuum): 2.9 h on 32 vCPUs (Intel Xeon).", "Our DFT code, HSE06 single point (36 atoms, 4 k-points, spin-polarised, cell with vacuum): 18 min on 16 vCPUs (AMD EPYC).", "Our DFT code, HSE06 single point, out of memory (108 atoms, 4 k-points, spin-polarised, cell with vacuum): 31 s on 16 vCPUs (Intel Xeon).", "Together these used 118 vCPU-hours.", "These runs were for 3 cuts of its faces together."]}}